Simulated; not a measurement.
{"formula": "Ag2TaSbO6", "space_group": "Fm-3m", "property": "relaxed structure and formation energy", "method": {"name": "r²SCAN", "program": "dft", "known_error": "On oxides and halides in our tests, it missed measured formation enthalpies by 0.07 eV per atom and volumes by 1% on average. Its competing phases and elements may have used any of our builds. Put on one zero, their energies agreed within 0.13 meV per atom in nine of ten, but about one magnetic run in fifty ended in another state."}, "notes": ["A learned potential took the relaxation's first steps, and DFT finished it. No distortion of lower symmetry was looked for, except any that an order of spins or orbitals brings, so the crystal may be unstable against one.", "The values with spin–orbit coupling rest on a further run, with no atom moved. All the others leave it out.", "The hull is built from a list of measured and predicted phases of these elements, in the same method. Most of those were relaxed by a learned potential and then loosely by DFT, which in a few left the potential's cell as it was.", "In our tests the cohesive energies of 22 transition metals missed by 0.4 eV per atom on average, and a compound carries its elements' errors in proportion.", "The formation energy is relative to fcc Ag, bcc Ta, rhombohedral Sb and O₂ molecules.", "Our list of phases has no other structure of this formula, so none was compared.", "r²SCAN puts Cu's and Ag's filled d levels too high, so such a compound's gap is typically 0.8 to 1.5 eV too narrow, and can close."], "structure": {"cell": {"a": 7.876}, "sites": [["Ag", "8c", 0.25, 0.25, 0.25], ["Ta", "4a", 0, 0, 0], ["Sb", "4b", 0.5, 0.5, 0.5], ["O", "24e", 0.2506, 0, 0]], "relaxed_in": "r²SCAN", "before_relaxation": {"source": "a calculated one from the Alexandria database", "space_group": "Fm-3m", "cell": {"a": 7.969}, "sites": [["Ag", "8c", 0.25, 0.25, 0.25], ["Ta", "4a", 0, 0, 0], ["Sb", "4b", 0.5, 0.5, 0.5], ["O", "24e", 0.2502, 0, 0]]}}, "values": {"formation_energy_eV_per_atom": -1.64, "energy_above_hull_meV_per_atom": 52, "cohesive_energy_eV_per_atom": 4.97, "band_gap_eV": 2.36, "gap_is_direct": false, "least_direct_gap_eV": 2.79, "density_g_per_cm3": 8.35, "volume_Å3_per_atom": 12.21, "magnetic_order": "none", "formation_energy_with_spin_orbit_eV_per_atom": -1.631, "band_gap_with_spin_orbit_eV": 2.33, "least_direct_gap_with_spin_orbit_eV": 2.78, "dimensions_of_bonding": 3, "is_polar": false, "nearest_neighbours_Å": {"Sb–O": 1.96, "Ta–O": 1.97, "Ag–O": 2.78}, "neighbours": {"Ag": "12 O at 2.78 Å [AgO₁₂ cuboctahedron]", "Ta": "6 O at 1.97 Å [TaO₆ octahedron]", "Sb": "6 O at 1.96 Å [SbO₆ octahedron]", "O": "1 Sb at 1.96 Å, 1 Ta at 1.97 Å (Sb–O–Ta 180°) and 4 Ag at 2.78 Å"}, "shortest_distances_of_other_pairs_Å": {"Ag–Ta": 3.41, "Ag–Sb": 3.41, "Ag–Ag": 3.94, "Ta–Sb": 3.94}, "lowest_mixture_of_other_formulas": [{"formula": "AgSbO3", "space_group": "Fd-3m", "share_of_atoms": 0.5, "formation_energy_eV_per_atom": -1.151, "structure_is_from": "the Materials Project"}, {"formula": "AgTaO3", "space_group": "R-3c", "share_of_atoms": 0.5, "formation_energy_eV_per_atom": -2.232, "structure_is_from": "the Materials Project"}], "energy_above_that_mixture_meV_per_atom": 52}, "notes_on_the_results": {"notes": ["Through its 12 O, Ag shares faces with 6 Ag, 4 Ta and 4 Sb, and corners with 12 Ag. Through its 6 O, Ta shares faces with 8 Ag, and corners with 6 Sb. Through its 6 O, Sb shares faces with 8 Ag, and corners with 6 Ta.", "No moments survive from a start with parallel spins.", "The band gap is indirect, from X to Γ. The least direct gap lies at Γ."]}, "run_times": {"relaxation_and_ground_state": ["The learned potential PET-MAD, first guess at the structure, which DFT may not use (10 atoms): 9 s on 4 vCPUs (AMD EPYC).", "r²SCAN single point, 3 runs (10 atoms): from 6 s (4×4×4 k-mesh) to 7 s (7×7×7 k-mesh) on 4 vCPUs (AMD EPYC), summing to 20 s.", "r²SCAN relaxation (10 atoms, 4×4×4 k-mesh, 5 steps): 10 s on 4 vCPUs (AMD EPYC).", "r²SCAN single point with band energies, 2 runs (10 atoms, 4×4×4 k-mesh): 5 s (bands at 6 k-points) and 7 s (bands at 33 k-points) on 4 vCPUs (AMD EPYC).", "r²SCAN+SOC single point with band energies (10 atoms, 4×4×4 k-mesh, bands at 6 k-points): 9 s on 4 vCPUs (AMD EPYC).", "Together these used 4.0 vCPU-minutes."]}}